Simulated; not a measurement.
{"formula": "Cu2PtGa", "space_group": "Pmmn", "property": "orbital make-up of the electronic states", "method": {"name": "r²SCAN, with Löwdin's projections of the states", "program": "our DFT code", "known_error": "In our tests on 61 crystals, our DFT code and VASP agreed within 0.05 eV on a centre and 1 point on a share nine times in ten, but another choice of orbitals often changes a share by 10 to 60% of itself, and typically moves a centre by 0.1 eV, or by 0.3 for an early metal's d and 0.7 for a metal's p."}, "notes": ["Our DFT code projects the states on free atoms' orbitals, made orthogonal by Löwdin's method, and our own script averages over energy, so counts and shares are approximate.", "A shell's centre is the mean energy of the middle 80% of its filled states, over all its element's atoms, and its marks are the means around their 10% and 90% points. Its count includes its share of the bonds, so a formally empty shell has one too.", "Energies are from the Fermi level, and states are counted down to −12 eV, or −17 for Ga 4s and Ga 4p. A shell may have gaps between its marks, so its centre is a mean and needn't be a level. Weight in a distant band can pull a mark far out, and the centre too.", "Densities of states are of both spins, and are converged to about 5%, except beside narrow peaks and in dips. Those at the Fermi level are averaged over about 0.1 eV, so beside a steep edge they take in its tail.", "The rest of the states lies in shells that aren't named, such as most elements' outer s, or in no orbital, as between the atoms. Most metals' empty p shells aren't projected on, so their neighbours' counts and shares take in part of that weight.", "These states are calculated without spin–orbit coupling, which would split Pt 5d."], "caution": "The crystal's structure or ground state is in some doubt; see the notes after the results.", "structure": {"origin_choice": 2, "cell": {"a": 4.232, "b": 5.196, "c": 4.773}, "sites": [["Cu", "4e", 0.25, 0.001, 0.145], ["Pt", "2a", 0.25, 0.25, 0.6458], ["Ga", "2b", 0.25, 0.75, 0.6711]], "relaxed_in": "r²SCAN", "starting_structure": "a calculated one from the Open Quantum Materials Database"}, "values": {"filled_shells": {"Cu 3d": {"electrons_per_atom": 9.7, "centre_eV": -3.05, "lower_mark_eV": -4.7, "upper_mark_eV": -1.8}, "Pt 5d": {"electrons_per_atom": 9.1, "centre_eV": -3.7, "lower_mark_eV": -5.8, "upper_mark_eV": -1.5}, "Ga 4s": {"electrons_per_atom": 1.3, "centre_eV": -7.53, "lower_mark_eV": -10.0, "upper_mark_eV": -1.6}, "Ga 4p": {"electrons_per_atom": 2.5, "centre_eV": -4.43, "lower_mark_eV": -7.6, "upper_mark_eV": -0.8}}, "states_at_the_fermi_level_per_eV_per_atom": 0.28, "mean_states_per_eV_per_atom_in_ranges_from_the_fermi_level": {"−1.5 to 0 eV": 0.4, "−0.3 to 0 eV": 0.29, "0 to 0.3 eV": 0.31, "0 to 1.5 eV": 0.27}, "shares_at_the_fermi_level_percent": {"Ga 4p": 30, "Pt 5d": 22, "Cu 3d": 18, "Ga 4s": 7, "the rest": 23}, "states_at_the_fermi_level_per_eV_per_atom_of_its_element": {"Cu 3d": 0.1, "Pt 5d": 0.25, "Ga 4s": 0.077, "Ga 4p": 0.34}}, "ground_state": {"method": "r²SCAN", "program": "our DFT code", "energy_above_hull_meV_per_atom": 26, "magnetic_order": "none"}, "notes_on_the_results": {"notes": ["Within 1.5 eV of the Fermi level the density of states, per eV and atom and averaged over about 0.1 eV, is highest (0.86) at the lower end of that range. Within 1.5 eV of the Fermi level it is lowest (0.21) at +1.45 eV.", "The remaining notes are on the crystal's structure and ground state.", "Another structure of this formula, one from Alexandria in space group I-4m2, lies 12 meV per atom below the crystal."]}, "run_times": {"this_property": ["Our DFT code, r²SCAN single point with density of states (8 atoms, 504 k-points, 2,912-point k-mesh for the density of states): 51 s on 16 vCPUs (Intel Xeon)."]}}